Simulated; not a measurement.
{"material": "amorphous Hf₈₃Pb₁₂Si₅ oxide", "nominal_atomic_percent": {"Hf": 28.82, "O": 65.28, "Pb": 4.17, "Si": 1.74}, "how_its_cells_were_made": "The learned potential PET-MAD-S 1.6 cooled 6 melts of about 101 atoms (starting temperature 4300 to 4500 K) at 95 to 99 K/ps, with its pressure corrected to DFT's, to 45% of their starting temperature, and then to 300 K in a few ps. VASP, in r²SCAN+rVV10 without spin, then relaxed each glass's atoms and volume at 0 K. Springs kept the hot anions from pairing. So fast a quench leaves more disorder than a real glass has, and the composition may really crystallise or unmix.", "cell": "Number 1 of 6. One cell's values scatter about the glass's.", "atoms_in_the_cell": {"Hf": 29, "O": 66, "Pb": 4, "Si": 2}, "structure": {"method": "A learned potential's quench, last relaxed in r²SCAN+rVV10 by our DFT code.", "cubic_cell_side_angstrom": 11.042, "positions_angstrom": {"Hf": [[2.59, 10.78, 4.01], [0.92, 10.31, 6.9], [7.42, 1.56, 3.47], [6.18, 6.39, 8.58], [3.38, 7.77, 9.26], [9.26, 2.98, 8.52], [4.84, 4.42, 3.2], [4.33, 10.02, 0.57], [7.37, 4.24, 0.42], [7.48, 1.07, 0.36], [2.71, 1.64, 1.45], [10.55, 11.0, 2.08], [3.7, 4.96, 6.32], [1.67, 2.61, 8.66], [4.78, 6.91, 1.32], [6.77, 9.99, 9.22], [3.68, 0.14, 8.68], [6.7, 6.66, 4.9], [10.18, 5.16, 5.39], [5.57, 3.04, 8.82], [1.64, 2.98, 4.87], [6.18, 0.78, 6.54], [9.26, 7.49, 2.61], [7.14, 3.84, 5.98], [9.92, 0.08, 9.63], [10.84, 2.79, 0.39], [3.93, 8.68, 6.12], [9.96, 1.2, 5.49], [6.07, 9.52, 3.53]], "O": [[5.46, 5.05, 5.33], [8.19, 5.21, 4.6], [1.86, 6.38, 8.81], [0.71, 1.82, 1.91], [3.63, 2.3, 8.92], [7.09, 5.96, 6.85], [8.37, 10.1, 10.41], [4.87, 6.72, 10.28], [2.54, 9.27, 8.05], [1.24, 10.26, 2.77], [10.61, 9.64, 8.38], [9.2, 3.75, 10.51], [9.59, 9.33, 2.33], [8.76, 5.87, 1.06], [7.16, 8.08, 8.89], [3.82, 3.25, 1.69], [7.52, 10.47, 7.37], [7.02, 0.03, 2.24], [4.68, 4.78, 8.09], [0.99, 4.97, 4.54], [1.12, 0.9, 5.47], [0.12, 10.49, 0.12], [2.21, 3.48, 6.79], [5.93, 8.45, 5.48], [7.71, 2.66, 1.74], [3.14, 6.77, 5.67], [10.93, 1.92, 9.63], [4.38, 10.69, 6.69], [5.39, 2.64, 6.55], [1.82, 2.76, 10.82], [3.26, 5.89, 2.11], [10.22, 6.91, 4.18], [5.42, 6.45, 3.33], [2.04, 9.4, 5.51], [1.76, 0.71, 8.08], [9.54, 1.17, 0.71], [3.08, 0.32, 10.73], [9.39, 0.92, 3.53], [6.81, 4.83, 9.64], [10.24, 10.23, 5.79], [9.13, 4.11, 6.81], [3.35, 4.07, 4.49], [4.65, 9.48, 9.48], [5.64, 0.81, 8.57], [2.64, 1.73, 3.59], [5.8, 5.11, 1.31], [4.1, 9.36, 4.1], [7.33, 2.96, 7.88], [10.84, 6.26, 7.04], [3.83, 0.05, 2.19], [0.28, 4.19, 8.62], [6.26, 2.61, 10.71], [0.26, 4.75, 0.79], [5.97, 10.89, 10.95], [3.23, 8.27, 0.36], [7.55, 8.04, 3.56], [8.31, 1.35, 9.5], [5.51, 8.74, 1.72], [10.03, 1.38, 7.49], [10.8, 7.25, 1.13], [10.4, 6.31, 9.77], [7.93, 1.87, 5.52], [4.58, 7.45, 7.7], [6.27, 3.18, 3.9], [6.2, 0.2, 4.59], [10.63, 3.06, 4.97]], "Pb": [[8.93, 8.69, 6.89], [2.88, 4.74, 0.15], [0.79, 8.56, 10.62], [1.74, 6.93, 3.76]], "Si": [[0.34, 5.82, 8.49], [10.26, 5.91, 0.33]]}}, "density": {"method": "The volume that VASP's r²SCAN+rVV10 gave after the learned potential's quench.", "known_error": "It was 4% from the measured density (root mean square) in 45 oxide glasses and dense films.", "g_per_cm3": 8.78}, "thermal_conductivity": {"method": "Calculated by the harmonic theory of Allen and Feldman, in r²SCAN+rVV10 without spin, by our plane-wave PAW DFT code. That relaxed the cell's atoms again at its volume, to 0.003 eV/Å, and found its force constants by perturbation theory, at 500 eV and Γ. They were interpolated to 4×4×4 wavevectors, with the long-ranged forces of the Born charges. A mode's diffusivity sums its couplings to the others by the heat flux, and we gave that sum's delta function a Gaussian's standard deviation of 1.1 meV, which is four spacings of the lower half of the modes. The modes have Bose–Einstein statistics, and the structure is frozen at every temperature. Anharmonicity, the long free paths of sound waves, any electrons' heat and a film's interfaces are left out.", "known_error": "It usually reads low, and it failed its check on films. For about 55 bulk oxide glasses at room temperature, it gave a median 0.8 of the measured value, and 0.65 to 1.1 for eight in ten. About a quarter of those were measured as diffusivities, which we multiplied by our own heat capacities. For 19 oxide and nitride films the median was 0.8 too, but that range was 0.5 to 1.6, and it predicted the changes between one laboratory's films no better than assuming none. In–Zn and In–Ga–Zn oxides read 0.45 to 0.75, and no oxide of Hf or Zr could be checked. Other temperatures are nearly unchecked, and the cold values can be much lower still, as Si₃N₄'s was at 100 K.", "at_300_k_w_per_m_k": 0.691, "along_x_y_and_z_at_300_k_w_per_m_k": [0.665, 0.678, 0.728], "by_temperature_w_per_m_k": {"100 K": 0.346, "150 K": 0.471, "200 K": 0.568, "250 K": 0.639, "300 K": 0.691, "400 K": 0.756, "500 K": 0.792, "600 K": 0.814}}, "dielectric_response": {"method": "Perturbation theory in r²SCAN+rVV10 by our DFT code, on a shifted 2×2×2 mesh, with the ions' part from the harmonic modes at Γ. One soft mode can dominate that part in a cell.", "known_error": "These weren't themselves checked against measurements. In 356 oxide cells both constants were a median 2% above those of a method in VASP, whose static constant erred by about 25% against measured oxides. That one was 1.6 to 1.8 times too high for five of nine films with much La or Zr, and only 0.4 to 0.6 of the four highest measured constants, those of Nb₂O₅, SrTa₂O₆, LaLuO₃ and a bismuth borate.", "electronic_dielectric_constant": 4.24, "static_dielectric_constant": 16.6, "mean_born_charges_e": {"Hf": 4.91, "O": -2.45, "Pb": 3.02, "Si": 3.48}}, "run_times": ["r²SCAN+rVV10 relaxation, perturbation theory with a field and Allen–Feldman sums in our DFT code (101 atoms): 1,024 s on 16 vCPUs (AMD EPYC)."]}